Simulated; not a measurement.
{"formula": "PbY2Br2", "space_group": "R-3m", "property": "effective masses", "method": {"name": "r²SCAN+rVV10 without spin–orbit coupling or phonons, as the bare bands' conductivity masses, averaged over each edge's carriers at 300 K", "program": "The DFT code and BoltzTraP2 26.3.1", "known_error": "In our tests on two lead chalcogenides, of whose gaps spin–orbit coupling takes much, masses without it were about four times the measured ones or more."}, "notes": ["A carrier's mass is the harmonic mean over directions.", "The distance to the next band is the least at one k-point, among the states within 0.1 eV of the edge.", "Spin–orbit coupling splits a degenerate valence top, and can make the holes' density-of-states mass lighter.", "Coordinates of k are in the reciprocal axes of the conventional cell.", "The remaining notes are on the crystal's structure and ground state.", "Without spin–orbit coupling, the gap in r²SCAN+rVV10 of a compound of Pb, Bi or Po can be far wider than the real one, as it is in PbTe and Bi₂Te₃.", "With spin–orbit coupling a gap in r²SCAN+rVV10 is usually too narrow, so it needn't be nearer the real one than the gap without."], "caution": "Some of these results are doubtful; see the notes after them.", "structure": {"cell": {"a": 4.289, "c": 29.513}, "sites": [["Pb", "3a", 0, 0, 0], ["Y", "6c", 0, 0, 0.3925], ["Br", "6c", 0, 0, 0.2179]], "relaxed_in": "r²SCAN+rVV10", "starting_structure": "a calculated one from the Alexandria database"}, "values": {"electron_mass_mₑ": 0.38, "electron_masses_by_direction_mₑ": {"in the ab plane": 0.26, "along c": 3.3}, "electron_density_of_states_mass_mₑ": 1.6, "effective_density_of_conduction_states_at_300_K_per_cm3": 5.1e+19, "conduction_bottom_at": "zone-boundary point k = (0, 0.5, 1)", "distance_to_the_next_conduction_band_eV": 1.36, "hole_mass_mₑ": 0.75, "hole_masses_by_direction_mₑ": {"in the ab plane": 0.51, "along c": 10}, "hole_density_of_states_mass_mₑ": 1.8, "effective_density_of_valence_states_at_300_K_per_cm3": 6.1e+19, "valence_top_at": "Γ", "distance_to_the_next_valence_band_eV": 0.0}, "ground_state": {"method": "r²SCAN+rVV10", "program": "dft", "energy_above_hull_meV_per_atom": 22, "magnetic_order": "none"}, "notes_on_the_results": {"notes": ["Spin–orbit coupling, which is left out, takes much of HSE06's gap, so the real masses may be far from these, and even several times lighter.", "Two bands meet at the valence top, to within 5 meV.", "With spin–orbit coupling HSE06 leaves little or no gap, so the real crystal may be a semimetal without these band edges.", "The remaining notes are on the crystal's structure and ground state.", "Spin–orbit coupling takes the ground state's density of states at the Fermi level from 0.00 to 0.10 per eV per atom."]}, "run_times": {"this_property": ["r²SCAN+rVV10 single point with band energies (5 atoms, 196 k-points, bands at 49 k-points): 11 s on 4 vCPUs (Intel Xeon).", "r²SCAN+rVV10 single point with band energies, 5 runs (5 atoms, 196 k-points): from 5 s (bands at 192 k-points) to 8 s (bands at 320 k-points) on 16 vCPUs, summing to 33 s.", "BoltzTraP2, band interpolation and Boltzmann transport (5 atoms, 3 bands, 705 irreducible k-points): 33 s on 4 vCPUs (AMD EPYC).", "Together these used 12 vCPU-minutes."]}}